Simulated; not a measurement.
{"formula": "KCdSbCl6", "space_group": "P312", "property": "Mössbauer parameters", "of": {"nucleus": "121Sb"}, "method": {"name": "r²SCAN+rVV10", "program": "dft", "known_error": "In our tests its isomer shifts missed 16 measured ones by 0.5 mm/s on average, and its quadrupole couplings missed 83 measured ones of various elements, three of them Sb's, by 10% in the median."}, "notes": ["The parameters are for atoms at rest. Velocities are for the γ ray of 37.13 keV. The coupling is eQVzz, for the ground level's tabulated quadrupole moment Q of −543 mb (Stone, IAEA, INDC(NDS)-0833, 2021).", "The isomer shift is against InSb, from the density at the nucleus by a straight line that is fitted to the measured shifts of 16 sites. In our tests that line put InSb itself at +0.47 mm/s, and not at zero. How well it ranks similar crystals hasn't been tested.", "Spin–orbit coupling is left out, which can move the gradients at and beside Sb. In our tests it moved some heavy elements' by next to nothing, and Bi's in Bi₂Se₃ by over half.", "The remaining notes are on the crystal's structure and ground state.", "The gap of a halide in r²SCAN+rVV10 is typically 25 to 35% too narrow, by our tests.", "With spin–orbit coupling a gap in r²SCAN+rVV10 is usually too narrow, so it needn't be nearer the real one than the gap without."], "values": {"sites": {"Sb": {"isomer_shift_mm_per_s": -10.91, "quadrupole_coupling_mm_per_s": -0.25, "Vzz_1e21_V_per_m2": 0.58, "asymmetry": 0, "Vzz_axis": "along c"}}}, "structure": {"cell": {"a": 6.86, "c": 6.568}, "sites": [["K", "1a", 0, 0, 0], ["Cd", "1d", "1/3", "2/3", 0.5], ["Sb", "1f", "2/3", "1/3", 0.5], ["Cl", "6l", 0.0037, 0.3706, 0.2698]], "relaxed_in": "r²SCAN+rVV10", "starting_structure": "a calculated one from the Alexandria database"}, "ground_state": {"method": "r²SCAN+rVV10", "program": "dft", "energy_above_hull_meV_per_atom": 40, "magnetic_order": "none"}, "notes_on_the_results": {"notes": ["By Löwdin's projections, Sb's valence shell holds 1.97 s and 1.90 p electrons, of which the p orbital along the axis of Vzz holds 0.63 electrons, and the two across it 0.64 each on average. These counts move charge from anions to cations, so they compare only between sites with like neighbours, and to about 0.03 electron. In our tests an imbalance of under 0.2 electron followed the gradient poorly. In a few test crystals an s electron was worth about −19 mm/s of shift, and a p electron +1."]}, "run_times": {"this_property": ["r²SCAN+rVV10 single point with electric field gradients (9 atoms, 150 k-points): 19 s on 4 vCPUs (Intel Xeon).", "r²SCAN+rVV10 single point (9 atoms, 150 k-points): 35 s on 4 vCPUs (Intel Xeon).", "Together these used 3.6 vCPU-minutes."]}}